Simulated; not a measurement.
{"formula": "LaNi2B2C", "space_group": "I4/mmm", "property": "electron–phonon coupling and superconductivity", "method": {"name": "Harmonic phonons and their coupling to the electrons by linear response in r²SCAN, without spin–orbit coupling, and then the isotropic Eliashberg equations, with an assumed μ* of 0.13, the conventional value (arXiv:cond-mat/9604124), which we take at the phonons' root mean square energy", "program": "dft", "known_error": "In our tests on 39 superconductors it gave 0.3 to 5.5 times the measured transition temperature, and typically 1.3 times, on 20 its λ was typically 1.5 times the value inferred from experiment, and a few metals that hardly superconduct, or don't, got transitions of up to 12 K."}, "notes": ["The mesh of phonons stands for a supercell 11 Å wide. The electrons' smearing of 0.4 eV, with which the phonons were calculated, can hide a weak charge-density wave. For the sums over the Fermi surface, the phonons and their coupling were interpolated onto a much denser mesh.", "The anisotropic transition temperature is from equations that let the gap vary over the Fermi surface, and follow the density of states away from the Fermi level.", "A transition temperature of zero means that none was found down to 0.1 K."], "caution": "Some of these results are doubtful; see the notes after them.", "structure": {"cell": {"a": 3.779, "c": 9.775}, "sites": [["La", "2a", 0, 0, 0], ["Ni", "4d", 0, 0.5, 0.25], ["B", "4e", 0, 0, 0.3475], ["C", "2b", 0, 0, 0.5]], "relaxed_in": "r²SCAN", "starting_structure": "a calculated one from the Materials Project"}, "values": {"electron_phonon_coupling_lambda": 0.32, "lambda_by_the_element_that_moves": {"La": 0.08, "Ni": 0.14, "B": 0.07, "C": 0.04}, "three_lowest_branches_share_of_lambda_percent": 28, "most_strongly_coupled_share_of_the_zone_that_gives_half_of_lambda_percent": 44, "superconducting_temperature_K": 0.0, "superconducting_temperature_at_other_mu_star_K": {"0.10": 0.22, "0.16": 0}, "superconducting_temperature_anisotropic_K": 0.15, "sommerfeld_coefficient_with_phonon_enhancement_mJ_per_K2_per_mol_of_formula_units": 6.5, "states_of_both_spins_at_fermi_level_per_eV_per_atom": 0.35, "plasma_energy_eV": 4.6, "root_mean_square_fermi_speed_1e6_m_per_s": 0.52, "coupling_weighted_logarithmic_mean_phonon_energy_meV": 25, "coupling_weighted_root_mean_square_phonon_energy_meV": 39, "lambda_times_mean_square_phonon_energy_meV2": 480, "phonon_energy_below_which_half_of_lambda_lies_meV": 20, "highest_phonon_energy_meV": 160}, "ground_state": {"method": "r²SCAN", "program": "dft", "energy_above_hull_meV_per_atom": 3, "magnetic_order": "none"}, "notes_on_the_results": {"notes": ["With an eighth of the points on the mesh for the Fermi surface, λ comes out 3% lower. The full mesh's density of states is within 3% of the converged one. The phonons' own mesh wasn't refined. The phonons were calculated directly at none of the wavevectors that would double the primitive cell, so an instability there could be missed."]}, "run_times": {"this_property": ["r²SCAN single point, 2 runs (6 atoms): 5 s (147 k-points) and 12 s (1,600 k-points) on 4 vCPUs (AMD EPYC).", "r²SCAN relaxation (6 atoms, 512 k-points, 4 steps): 9 s on 4 vCPUs (AMD EPYC).", "r²SCAN DFPT electron–phonon coupling with its ground state, Boltzmann resistivity and Eliashberg equations (6 atoms, 9×9×9 k-mesh, 3×3×3 q-mesh, 22×22×22 fine k- and q-mesh): 31 min on 60 vCPUs (Intel Xeon).", "Together these used 31 vCPU-hours."]}}